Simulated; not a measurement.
{"formula": "Rb3Ce(AsO4)2", "space_group": "P-3m1", "property": "refractive index and optical absorption", "method": {"name": "r²SCAN+U by independent particles, moved to HSE06's gap, without excitons, local fields, phonons or spin–orbit coupling", "program": "dft", "known_error": "We have no test on magnets, and in our tests on 54 other crystals with direct gaps over 1.2 eV, it missed the refractive index measured below the gap by 3% on average."}, "notes": ["In a magnet one shift for all transitions is crude, and those within an ion's own shell, which colour many such crystals, are missing. r²SCAN+U misplaces the f levels of Ce, so the transitions from or to them are unreliable.", "Spin–orbit coupling, which is left out, splits a partly filled f shell, and may change the gap and this spectrum markedly.", "The onsets share the error of HSE06's gap. We have no test on such magnets, and in our tests on 44 magnetic insulators of 3d metals HSE06 missed the measured gap by 0.7 eV on average.", "The remaining notes are on the crystal's structure and ground state.", "In our tests on UO₂, CeO₂ and CeF₃, the gap in r²SCAN+U was about 1 to 3 eV too narrow (against the measured gaps in Chen and Kaltsoyannis, J. Phys. Chem. C 126, 11426, 2022; Lukens et al., Chemical Science, 2023; and Itoh et al., Journal of Luminescence, 2009).", "r²SCAN+U can choose the wrong magnetic order, or give one to a crystal that really has none."], "caution": "The crystal's structure or ground state is in some doubt; see the notes after the results.", "values": {"refractive_index_at_long_wavelengths": 1.66, "electronic_permittivity": 2.74, "refractive_index_at_589_nm": 1.67, "refractive_index_at_589_nm_by_polarisation": {"across c": 1.67, "along c": 1.68}, "birefringence_at_long_wavelengths": 0.017, "birefringence_at_589_nm": 0.017, "abbe_number": 57, "onset_of_direct_absorption_at_1_per_μm_eV": 5.31, "onset_above_band_gap_eV": 1.52, "onset_of_direct_absorption_at_10_per_μm_eV": 7.4, "direct_absorption_at_589_nm_per_μm": 0, "efficiency_of_an_ideal_solar_cell_0.5_μm_thick_by_direct_absorption_percent": 0.0}, "structure": {"cell": {"a": 6.063, "c": 7.963}, "sites": [["Rb", "1a", 0, 0, 0], ["Rb", "2d", "1/3", "2/3", 0.2959], ["Ce", "1b", 0, 0, 0.5], ["As", "2d", "1/3", "2/3", 0.7541], ["O", "2d", "1/3", "2/3", 0.9611], ["O", "6i", 0.1825, 0.8175, 0.6735]], "relaxed_in": "r²SCAN+U (U = 1 eV on Ce)", "starting_structure": "a calculated one from the Alexandria database"}, "ground_state": {"method": "r²SCAN+U", "program": "dft", "energy_above_hull_meV_per_atom": 0, "magnetic_order": "ferromagnetic", "kind_of_order_is_decided_in_this_method": false}, "notes_on_the_results": {"notes": ["Every transition is moved up by 1.67 eV, which makes the least direct gap 3.80 eV, as in HSE06. That is also its band gap, to within 0.02 eV.", "The transition across r²SCAN+U's least direct gap, at M, is forbidden or nearly so: its Kane energy 2|p|²/m is under 0.01 eV. No transition at that point up to 3.0 eV higher has a mean Kane energy of 1 eV.", "Direct absorption that is under 1 per μm, but can still matter in a thick piece, begins at the least direct gap of 3.80 eV.", "Some polarisation reaches 1 per μm at 5.30 eV, and at 5.53 eV all of them do, a spread of 0.23 eV. By axis, it is first reached at 5.30 eV across c and 5.53 eV along c. In between, the strongest absorption falls back to 1.1 per μm, at 5.43 eV.", "Up to 11 eV, the mean ε₂, smoothed by 0.1 eV, has peaks of 0.15 at 5.8 eV and 3.7 at 8.7 eV.", "The remaining notes are on the crystal's structure and ground state.", "The magnetic order is undecided, since the lowest states are too close to rank with confidence."]}, "run_times": {"this_property": ["HSE06 single point with band energies (14 atoms, 36 k-points, bands at 3 k-points, spin-polarised): 99 s on 16 vCPUs (Intel Xeon).", "r²SCAN+U single point with independent-particle optics, 2 runs (14 atoms, 144 k-points, spin-polarised): 1.9 min (1 k-point for the optics, 34 empty bands) and 42 min (63 empty bands, k·p interpolation between the k-points) on 4 vCPUs (Intel Xeon).", "Together these used 3.4 vCPU-hours."]}}